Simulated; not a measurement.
{"formula": "La4RuSe3", "space_group": "P2/c", "property": "relaxed structure and formation energy", "method": {"name": "r²SCAN+rVV10", "program": "dft"}, "notes": ["A learned potential took the relaxation's first steps, and DFT finished it. No distortion of lower symmetry was looked for, except any that an order of spins or orbitals brings, so the crystal may be unstable against one.", "The hull is built from a list of measured and predicted phases of these elements, in the same method. Most of those were relaxed by a learned potential and then loosely by DFT, which in a few left the potential's cell as it was.", "In our tests the cohesive energies of 22 transition metals missed by 0.4 eV per atom on average, and a compound carries its elements' errors in proportion.", "The states at the Fermi level are averaged over about 0.1 eV.", "A label such as La1 counts that element's sites, in the structure's order.", "The formation energy is relative to double hcp La, hcp Ru and trigonal Se.", "Our list of phases has no other structure of this formula, so none was compared."], "values": {"formation_energy_eV_per_atom": -1.743, "energy_above_hull_meV_per_atom": 18, "cohesive_energy_eV_per_atom": 5.71, "band_gap_eV": 0.0, "states_at_fermi_level_per_eV_per_atom": 0.56, "unenhanced_sommerfeld_coefficient_mJ_per_K2_per_mol_of_atoms": 1.32, "density_g_per_cm3": 6.53, "volume_Å3_per_atom": 28.38, "magnetic_order": "none", "dimensions_of_bonding": 3, "is_polar": false, "nearest_neighbours_Å": {"La–Ru": 2.73, "La–Se": 3.03}, "neighbours": {"La1": "2 Ru at 2.94 and 2.97 Å, 4 Se (2 at 3.06, 1 at 3.19 and 1 at 3.23 Å) and 7 La at 4.01 to 4.17 Å", "La2": "1 Ru at 2.73 Å, 5 Se at 3.03 to 3.26 Å and 4 La at 3.95 to 4.15 Å", "Ru": "6 La (2 at 2.73, 2 at 2.94 and 2 at 2.97 Å) [octahedron, angles 86 to 93°]", "Se1": "6 La (2 at 3.04, 2 at 3.06 and 2 at 3.13 Å)", "Se2": "6 La (2 at 3.06, 2 at 3.23 and 2 at 3.26 Å)", "Se3": "6 La (2 at 3.03, 2 at 3.06 and 2 at 3.19 Å)"}, "lowest_mixture_of_other_formulas": [{"formula": "LaSe", "space_group": "Fm-3m", "share_of_atoms": 0.75, "formation_energy_eV_per_atom": -2.274, "structure_is_from": "the Materials Project"}, {"formula": "La2Ru", "space_group": "Pnma", "share_of_atoms": 0.188, "formation_energy_eV_per_atom": -0.296, "structure_is_from": "OQMD"}, {"formula": "Ru", "share_of_atoms": 0.062}], "energy_above_that_mixture_meV_per_atom": 18}, "structure": {"cell": {"a": 7.64, "b": 8.595, "c": 7.371, "beta": 110.23}, "sites": [["La", "4g", 0.2287, 0.1135, -0.0038], ["La", "4g", 0.2334, 0.3522, 0.4762], ["Ru", "2e", 0, 0.1337, 0.25], ["Se", "2e", 0, 0.6204, 0.25], ["Se", "2f", 0.5, 0.3812, 0.25], ["Se", "2f", 0.5, 0.8743, 0.25]], "relaxed_in": "r²SCAN+rVV10", "before_relaxation": {"source": "a calculated one from the Alexandria database", "space_group": "P2/c", "cell": {"a": 7.631, "b": 8.647, "c": 7.374, "beta": 109.71}, "sites": [["La", "4g", 0.2286, 0.1145, 0.0006], ["La", "4g", 0.2361, 0.3553, 0.4805], ["Ru", "2e", 0, 0.1307, 0.25], ["Se", "2e", 0, 0.6206, 0.25], ["Se", "2f", 0.5, 0.3808, 0.25], ["Se", "2f", 0.5, 0.8742, 0.25]]}}, "notes_on_the_results": {"notes": ["Through its 4 Se, La1 shares edges with 5 La, and corners with 10 La (La–Se–La 81 to 177°). Through its 5 Se, La2 shares edges with 8 La, and corners with 9 La (La–Se–La 81 to 177°). That count leaves out Ru.", "No lower state came from starting with parallel or opposed spins."], "on_the_method": {"known_error": "On compounds with a large volume per atom in our tests, it missed measured formation enthalpies by 0.06 eV per atom and volumes by 1.7% on average. Its competing phases and elements may have used any of our builds. Put on one zero, their energies agreed within 0.13 meV per atom in nine of ten, but about one magnetic run in fifty ended in another state."}}, "run_times": {"relaxation_and_ground_state": ["The learned potential PET-MAD, first guess at the structure, which DFT may not use (16 atoms): 12 s on 4 vCPUs (AMD EPYC).", "r²SCAN+rVV10 single point, 12 runs (16 atoms): from 10 s (72 k-points, light settings) to 39 s (72 k-points, spin-polarised, light settings) on 16 vCPUs (AMD EPYC), summing to 5.3 min.", "r²SCAN+rVV10 relaxation (16 atoms, 90 k-points, 6 steps): 34 s on 16 vCPUs (AMD EPYC).", "r²SCAN+rVV10 single point with band energies (16 atoms, 120 k-points, bands at 171 k-points): 37 s on 16 vCPUs (Intel Xeon).", "Together these used 1.8 vCPU-hours."]}}